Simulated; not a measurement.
{"formula": "CdTe", "space_group": "F-43m", "property": "relaxed structure and ground state", "method": {"name": "BEEF-vdW", "program": "VASP 6.6.1", "in_general": "The crystal is relaxed with density functional theory in VASP, a plane-wave PAW code, using BEEF-vdW, a nonlocal van der Waals functional that was trained on molecules, solids and surfaces, with spin. DFT starts from a learned potential's guess (PET-MAD or PET-OMat) where that lies near the starting structure, and from the starting structure too where the guess goes far. A few collinear magnetic orders are tried wherever a moment survives, and the relaxation keeps the starting symmetry unless such an order lowers it. All this is at 0 K, for perfectly ordered crystals, without zero-point energy, spin–orbit coupling or a Hubbard U. VASP gives the energies, forces and stresses, and our own optimiser moves the atoms and the cell, with the stress corrected for the finite cutoff.", "caveats": ["Spin–orbit coupling, which is left out, may narrow or close this gap. In our tests on 257 tellurides, pooled over methods from PBE and r²SCAN to hybrids and G₀W₀, it took 0.2 eV off the gap in the median, and up to 0.6."]}, "structure": {"cell": {"a": 6.678}, "sites": [["Cd", "4a", 0, 0, 0], ["Te", "4c", 0.25, 0.25, 0.25]], "relaxed_in": "BEEF-vdW", "starting_structure": "a measured one from the Crystallography Open Database", "before_relaxation": {"space_group": "F-43m", "cell": {"a": 6.48}, "sites": [["Cd", "4a", 0, 0, 0], ["Te", "4c", 0.25, 0.25, 0.25]]}}, "values": {"volume_Å3_per_atom": 37.23, "density_g_per_cm3": 5.35, "formation_energy_eV_per_atom": -0.457, "band_gap_eV": 0.54, "least_direct_gap_eV": 0.54, "magnetic_order": "none"}, "measured": ["Measured at an unlisted temperature: a = 6.480 Å (Wyckoff, Crystal Structures, volume 1, 1963; COD 9008840). The relaxed volume is 9.4% larger."], "notes_on_the_results": {"notes": ["Relaxed CdTe: space group F-43m, 2 atoms in the primitive cell, 37.23 Å³ per atom, 5.35 g/cm³", "Neighbours: Cd has 4 Te at 2.89 Å [CdTe₄ tetrahedron]. Te has 4 Cd at 2.89 Å.", "Formation energy: −0.457 eV per atom, from hcp Cd (space group P6_3/mmc) and trigonal Te (space group P3_121).", "Magnetism: no moments survive from a start with parallel spins.", "Band gap (BEEF-vdW): 0.54 eV, direct, at Γ. Spin–orbit coupling, which is left out, may narrow or close this gap. In our tests on 257 tellurides, pooled over methods from PBE and r²SCAN to hybrids and G₀W₀, it took 0.2 eV off the gap in the median, and up to 0.6."]}, "run_times": {"this_calculation": ["VASP, BEEF-vdW single point, 2 runs (2 atoms): 19 s (4×4×4 k-mesh, spin-polarised, light settings) and 20 s (864 k-points) on 16 vCPUs (AMD EPYC).", "The learned potential PET-OMat, finite-difference Hessian to precondition DFT's relaxation, 2 runs (2 atoms): 7 to 8 s each on 4 vCPUs (AMD EPYC).", "VASP, BEEF-vdW relaxation, 2 runs (2 atoms, 3 steps): 35 s (5×5×5 k-mesh) and 44 s (7×7×7 k-mesh) on 16 vCPUs (AMD EPYC).", "VASP, BEEF-vdW single point with band energies (2 atoms, 7×7×7 k-mesh, bands at 74 k-points): 27 s on 16 vCPUs (AMD EPYC).", "Together these used 40 vCPU-minutes."]}}